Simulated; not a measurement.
{"formula": "Tl2AgCuCl5", "space_group": "Cmc2_1", "property": "magnetic ground state among collinear orders", "method": {"name": "r²SCAN+U+rVV10 (U = 3 eV on Cu)", "program": "dft", "known_error": "It can choose the wrong order, or give one to a crystal that really has none, and on three antiferromagnets of divalent Cu in our tests, r²SCAN with a U made the strongest coupling 1.3 to 1.9 times the measured one. Its competing phases and elements may have used any of our builds. Put on one zero, their energies agreed within 0.13 meV per atom in nine of ten, but about one magnetic run in fifty ended in another state."}, "notes": ["The moments are spins alone, and a site's is that within a sphere whose radius is about 0.4 of its atom's shortest bond.", "A label such as Cl1 counts that element's sites, in the structure's order.", "The values with spin–orbit coupling rest on a further run, with no atom moved and the spins started along c. All the others leave it out."], "caution": "Some of these results are doubtful; see the notes after them.", "structure": {"cell": {"a": 3.991, "b": 18.026, "c": 12.272}, "sites": [["Tl", "4a", 0, 0.118, 0], ["Tl", "4a", 0, 0.1333, 0.3732], ["Ag", "4a", 0, 0.209, 0.6718], ["Cu", "4a", 0, 0.4476, 0.2483], ["Cl", "4a", 0, 0.0396, 0.6655], ["Cl", "4a", 0, 0.2944, 0.0319], ["Cl", "4a", 0, 0.3165, 0.3121], ["Cl", "4a", 0, 0.3576, 0.6841], ["Cl", "4a", 0, 0.5051, 0.4129]], "relaxed_in": "r²SCAN+U+rVV10 (U = 3 eV on Cu)", "starting_structure": "a calculated one from the Alexandria database"}, "values": {"magnetic_order": "antiferromagnetic", "kind_of_order_is_decided_in_this_method": false, "net_moment_μB_per_formula_unit": 0.0, "site_moments_μB": {"Ag": [0.07, -0.07], "Cu": [0.29, -0.29], "Cl1": [0.07, -0.07], "Cl2": [0.05, -0.05], "Cl3": [0.04, -0.04], "Cl5": [0.03, -0.03]}, "with_spin_orbit": {"sizes_of_spin_moments_μB": {"Cu": 0.28}}, "without_it_on_the_same_k_points": {"sizes_of_spin_moments_μB": {"Cu": 0.28}}, "list_of_orders": [{"order": "the ground state's order (spins opposed in none of the Cu–Cu pairs at 3.99 Å, all at 6.42 Å and none at 9.23 Å)", "energy_meV_per_magnetic_atom": -0.5}, {"order": "spins opposed in none of the Cu–Cu pairs at 3.99 Å, none at 6.42 Å and all at 9.23 Å", "energy_meV_per_magnetic_atom": -0.1}, {"order": "parallel spins", "energy_meV_per_magnetic_atom": 0}, {"order": "spins opposed in half of the Cu–Cu pairs at 3.99 Å, half at 6.42 Å and 1/4 at 9.23 Å", "energy_meV_per_magnetic_atom": 14.6}, {"order": "spins opposed in all of the Cu–Cu pairs at 3.99 Å, all at 6.42 Å and half at 9.23 Å", "energy_meV_per_magnetic_atom": 55}]}, "ground_state": {"method": "r²SCAN+U+rVV10", "program": "dft", "energy_above_hull_meV_per_atom": 45}, "notes_on_the_results": {"notes": ["By their coarse meshes of k-points, the list's energies can be several meV off.", "The crystal's relaxation moved far from the starting structure.", "The magnetic order is undecided, since the lowest states are too close to rank with confidence. One of them has a net moment of 0.5 μB per formula unit, and the values are for another. Spins are parallel out to 3.99 Å, and opposed in all of the Cu–Cu pairs at 6.42 Å and in all at 7.56 Å. The spins form alternating (001) layers, 6.1 Å apart.", "This is the lowest state found from 15 collinear starts. The list's distances and energies, per Cu, are from rougher runs with fewer k-points, on the structure relaxed from parallel spins. With the two compared states relaxed and with the full k-points, this state lies 1.7 meV per Cu below parallel spins. The list leaves out further states, from +60 up.", "The electrons with a U may settle in several states, and this is the lowest that a search found in this cell.", "The crystal comes out as a metal with its U, which suits insulators: a U favours moments, and an order of charges or orbitals that would open a gap can be missed."]}}